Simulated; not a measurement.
{"formula": "KCr3Se3", "space_group": "P6_3/m", "property": "band gap", "method": {"name": "HSE06, without phonons or spin–orbit coupling", "program": "dft", "known_error": "In our tests on 44 magnetic insulators of 3d metals, HSE06 missed the measured gap, mostly an edge of absorption, by 0.7 eV on average, and was usually too wide."}, "notes": ["HSE06 can open a false gap in a magnetic chalcogenide, pnictide or intermetallic compound of V, Cr, Fe, Co or Ni that is really a metal, or make a real gap far too wide: in one of our tests three times the measured one.", "The remaining notes are on the crystal's structure and ground state.", "r²SCAN can choose the wrong magnetic order, or give one to a crystal that really has none.", "r²SCAN puts the magnetic metals Cr, Fe and Co too low in energy beside many of their compounds, so this crystal's energy above the hull may be too high."], "values": {"band_gap_eV": 1.65, "gap_type": "direct", "valence_top_at": "M", "conduction_bottom_at": "M", "least_direct_gap_eV": 1.65}, "structure": {"cell": {"a": 9.083, "c": 4.52}, "sites": [["K", "2c", "1/3", "2/3", 0.25], ["Cr", "6h", 0.0365, 0.2063, 0.25], ["Se", "6h", 0.3487, 0.2866, 0.25]], "relaxed_in": "r²SCAN", "starting_structure": "a guess, made by putting other elements into another crystal's structure, and relaxing or resizing it with learned potentials"}, "ground_state": {"method": "r²SCAN", "program": "dft", "energy_above_hull_meV_per_atom": 8, "band_gap_eV": 0.88, "magnetic_order": "antiferromagnetic"}, "notes_on_the_results": {"notes": ["The valence bands are as high at K, to within 0.01 eV."]}, "run_times": {"this_property": ["HSE06 single point with band energies (14 atoms, 45 k-points, bands at 2 k-points, spin-polarised): 1.9 min on 16 vCPUs (Intel Xeon)."]}}